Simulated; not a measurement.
{"formula": "CaAuP", "space_group": "P6_3/mmc", "property": "electric field gradients and quadrupole couplings", "method": {"name": "r²SCAN", "program": "dft", "known_error": "These runs use's own PAW data, which differ from the ground state's."}, "notes": ["The gradients are for atoms at rest. Vzz is the tensor's principal value of largest size. A coupling is the size of eQVzz/h, for the isotope's tabulated quadrupole moment Q (Stone, IAEA, INDC(NDS)-0833, 2021).", "Spin–orbit coupling is left out, which can move the gradients at and beside Au. In our tests it moved some heavy elements' by next to nothing, and Bi's in Bi₂Se₃ by over half."], "caution": "Some of these results are doubtful; see the notes after them.", "values": {"sites": {"Ca": {"Vzz_1e21_V_per_m2": -0.04}, "Au": {"Vzz_1e21_V_per_m2": 52.5, "asymmetry": 0.0, "Vzz_axis": "along c", "isotope": "197Au", "quadrupole_coupling_size_MHz": 694, "highest_NQR_line_MHz": 347}, "P": {"Vzz_1e21_V_per_m2": -5.97, "asymmetry": 0.0}}}, "structure": {"cell": {"a": 4.263, "c": 7.93}, "sites": [["Ca", "2a", 0, 0, 0], ["Au", "2c", "1/3", "2/3", 0.25], ["P", "2d", "1/3", "2/3", 0.75]], "relaxed_in": "r²SCAN", "starting_structure": "a measured one from the Crystallography Open Database"}, "ground_state": {"method": "r²SCAN", "program": "dft", "energy_above_hull_meV_per_atom": 0, "magnetic_order": "none"}, "notes_on_the_results": {"notes": ["By Löwdin's projections in the DFT code, Au's d orbitals hold 9.61 electrons, and dxy + dx²−y² − (dxz + dyz)/2 − dz² is −0.07, with z along the axis of Vzz. These counts move charge from anions to cations, so they compare only between sites with like neighbours, and to about 0.03 electron. A positive imbalance makes Vzz more positive, but uneven p orbitals, which aren't counted, often outweigh it.", "The gradient at Au is less sure than the known error says. Those of linear gold(I) were 11 to 38% too small, and those of square-planar gold(III) up to 1.9 mm/s off, most of all where the measured one is near zero.", "At Ca and P, a coarser mesh of k-points may change the gradient by up to a quarter, or by 0.04 × 10²¹ V/m² where it is small.", "At Ca the asymmetry comes out as 0.00, and 43Ca's coupling and highest NQR line as 0.038 and 0.008 MHz. Only Vzz is given as a value, and it shows only that the gradient is near zero, since in a metal so small a one may be mostly the k-mesh's noise."]}, "run_times": {"this_property": ["r²SCAN single point with electric field gradients (6 atoms, 3,971 k-points): 26 s on 4 vCPUs (Intel Xeon).", "r²SCAN single point with electric field gradients on a coarser k-mesh as a check (6 atoms, 1,800 k-points): 38 s on 4 vCPUs (Intel Xeon).", "r²SCAN single point (6 atoms, 1,008 k-points): 6 s on 4 vCPUs (AMD EPYC).", "Together these used 4.7 vCPU-minutes."]}}